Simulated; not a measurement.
{"formula": "LaMgPt4", "space_group": "F-43m", "property": "optical response and colour of a metal", "method": {"name": "r²SCAN", "program": "dft", "known_error": "In our tests on 21 metals, its reflectance near 633 nm missed the measured one by 4 percentage points in the median, but by 19 to 28 in copper, TiN and AuAl₂, and in an earlier test by 38 in VN."}, "notes": ["The spectrum is that of independent particles, without local fields or spin–orbit coupling. The free electrons' damping isn't calculated, but taken as 0.1 eV. The transitions between bands are smeared by 0.1 eV, and their lifetimes, which would smooth peaks and dips, are left out.", "A reflectance is a flat surface's at normal incidence, and the colour is that of its mirror reflection in daylight. They and ε are means over polarisations. The film is free-standing and has that mean ε, and the sunlight is AM1.5G. The sphere is far smaller than the wavelength, and a value for a range is a mean over photon energy.", "r²SCAN misplaces the f levels of La, so the transitions from or to them are unreliable.", "The lowest plasmon is taken as the first energy at which ε₁ rises through zero with an ε₂ under 2, or under 5 if that zero is sharp. The strongest peak of energy loss can lie far higher. Over 8 eV ε₁ often grazes zero, so the plasmon can be many eV wide, and another zero could have counted. Its energy hasn't been tested against measurement."], "caution": "The crystal's structure or ground state is in some doubt; see the notes after the results.", "structure": {"cell": {"a": 7.652}, "sites": [["La", "4a", 0, 0, 0], ["Mg", "4c", 0.25, 0.25, 0.25], ["Pt", "16e", 0.624, 0.624, 0.624]], "relaxed_in": "r²SCAN", "starting_structure": "a calculated one from the Alexandria database"}, "values": {"unscreened_plasma_energy_of_free_electrons_eV": 4.37, "lowest_plasmon_eV": 12.54, "interband_onset_eV": null, "reflectance_percent": {"450 nm": 54, "550 nm": 53, "633 nm": 53, "650 nm": 52}, "permittivity_at_633_nm": {"ε1": 0.86, "ε2": 20}, "interband_ε2": {"0.5 eV": 24, "0.75 eV": 33, "1 eV": 59, "1.25 eV": 39, "1.5 eV": 22, "2 eV": 20, "3 eV": 13, "5 eV": 8.1}, "colour_CIELAB": {"L*": 78, "a*": 0, "b*": 0, "C*": 0}, "sunlight_absorbed_by_an_opaque_piece_percent": 41, "daylight_through_a_10_nm_film_percent": 24, "absorption_of_a_small_sphere_in_water_um2_per_um3": {"400 to 700 nm": 16, "700 to 1350 nm": 5.1}, "mean_interband_ε2_from_800_to_2500_nm": 38}, "ground_state": {"method": "r²SCAN", "program": "dft", "energy_above_hull_meV_per_atom": 22, "magnetic_order": "none"}, "notes_on_the_results": {"notes": ["The mean ε₁ first rises through zero at 0.66 eV, but with an ε₂ of 36 that is too damped to count as a plasmon. The lowest zero that is sharp, or has little loss, is the plasmon at 12.54 eV.", "Up to 8 eV, the mean ε₂ of the transitions between bands has local peaks of 59 at 1.0 eV and 7.0 at 6.8 eV. It is already over 1 at 0.3 eV, the lowest energy that is looked at, so no onset is given. A clear window, in which it stays under 1 just above the plasmon, is looked for only where the plasmon lies under 5 eV.", "The absorption of a small sphere of it in water has no strong, clear peak between 0.5 and 5 eV, but rises to 53 μm² per μm³ by 5 eV. The sphere's plasmon needs ε₁ near −3.5 and a small ε₂.", "The remaining notes are on the crystal's structure and ground state.", "Spin–orbit coupling takes the ground state's density of states at the Fermi level from 0.40 to 0.56 per eV per atom. So large a change may come from a sharp peak, and is then unreliable."]}, "run_times": {"this_property": ["r²SCAN single point with independent-particle optics (6 atoms, 8×8×8 k-mesh, 113 bands, k·p interpolation between the k-points): 49 s on 4 vCPUs (AMD EPYC)."]}}